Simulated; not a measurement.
{"formula": "KGd(SeO4)2", "space_group": "P-3m1", "property": "magnetic ground state among collinear orders", "method": {"name": "r²SCAN", "program": "dft", "known_error": "On compounds whose moments are Gd's in our tests, it told rightly whether a magnet has a net moment or is an antiferromagnet in 74 of 88, and gave a net moment to 14 of the 68 antiferromagnets. Its competing phases and elements may have used any of our builds. Put on one zero, their energies agreed within 0.13 meV per atom in nine of ten, but about one magnetic run in fifty ended in another state."}, "notes": ["The moments are spins alone, and a site's is that within a sphere whose radius is about 0.4 of its atom's shortest bond.", "The gap in r²SCAN is typically 20 to 30% too narrow, by our tests."], "caution": "Some of these results are doubtful; see the notes after them.", "values": {"magnetic_order": "ferromagnetic", "kind_of_order_is_decided_in_this_method": false, "net_moment_μB_per_formula_unit": 7.0, "magnetisation_T": 0.38, "site_moments_μB": {"Gd": 6.85}, "list_of_orders": [{"order": "spins opposed in 2/3 of the Gd–Gd pairs at 5.68 Å and all at 7.60 Å", "energy_meV_per_magnetic_atom": -0.1}, {"order": "spins opposed in 2/3 of the Gd–Gd pairs at 5.68 Å and none at 7.60 Å", "energy_meV_per_magnetic_atom": -0.1}, {"order": "spins opposed in none of the Gd–Gd pairs at 5.68 Å and all at 7.60 Å", "energy_meV_per_magnetic_atom": 0.0}, {"order": "parallel spins", "energy_meV_per_magnetic_atom": 0}]}, "structure": {"cell": {"a": 5.682, "c": 7.596}, "sites": [["K", "1a", 0, 0, 0], ["Gd", "1b", 0, 0, 0.5], ["Se", "2d", "1/3", "2/3", 0.2304], ["O", "2d", "1/3", "2/3", 0.0185], ["O", "6i", 0.1771, 0.8229, 0.3093]], "relaxed_in": "r²SCAN", "starting_structure": "a calculated one, made by putting other elements into a structure from the Materials Project or the Crystallography Open Database and relaxing it with the learned potential PET-OMat"}, "ground_state": {"method": "r²SCAN", "program": "dft", "energy_above_hull_meV_per_atom": 0}, "notes_on_the_results": {"notes": ["By their coarse meshes of k-points, the list's energies can be several meV off.", "The lowest orders that were compared lie within 1 meV per magnetic atom of each other, so in this method the crystal would order only below about 10 K, if at all, unless other pairs of spins couple more strongly.", "The crystal's relaxation began in space group P321 with 12 atoms in the primitive cell, and ended within 0.03 Å of the higher symmetry of space group P-3m1.", "The magnetic order is undecided, since the lowest states are too close to rank with confidence. One of them has opposed spins and no net moment, and the values are for another.", "No state is clearly lower than this one, of those found from eight collinear starts. The list's distances and energies, per Gd, are from rougher runs with fewer k-points, on the structure relaxed from parallel spins. With the two compared states relaxed and with the full k-points, the best other state lies 0.1 meV per Gd lower. That is so slight that parallel spins are shown by convention. The gap depends on the order: in r²SCAN and on the same k-points, another state, with opposed spins and no net moment, has a gap that is 0.11 eV wider."]}}